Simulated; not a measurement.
{"formula": "SmPd3S4", "space_group": "Pm-3n", "property": "relaxed structure and formation energy", "method": {"name": "r²SCAN", "program": "our DFT code", "known_error": "On compounds of trivalent lanthanides with 4f in the core in our tests, it missed measured volumes by 1.5% and five formation enthalpies by 0.1 eV per atom on average. Its competing phases and elements may have used one too. Put on one zero, their energies agreed within 0.13 meV per atom in nine of ten, but about one magnetic run in fifty ended in another state."}, "notes": ["A learned potential took the relaxation's first steps, and DFT finished it. No distortion of lower symmetry was looked for, except any that an order of spins or orbitals brings, so the crystal may be unstable against one.", "The hull is built from a list of measured and predicted phases of these elements, in the same method. Most of those were relaxed by a learned potential and then loosely by DFT, which in a few left the potential's cell as it was.", "The states at the Fermi level are averaged over about 0.1 eV.", "Our list of phases has no other structure of this formula, so none was compared.", "Sm is calculated as trivalent, with its 4f electrons held in the core, so their moment and levels are left out. Its PAW file is pslibrary's, regenerated with an added f projector that was set by agreement with VASP.", "Holding 4f in the core leaves false steps in formation energy from one lanthanide to the next. The energy above the hull mostly cancels these steps. A frozen 4f shell overstates the lanthanides' contraction. In our r²SCAN tests against measured cells, insulators' volumes were typically 2% too large with Pr or Nd and 1 to 2% too small with Dy to Tm, against 0.5% too large with Y, La or Lu."], "values": {"formation_energy_eV_per_atom": -1.069, "energy_above_hull_meV_per_atom": 0, "band_gap_eV": 0.0, "states_at_fermi_level_per_eV_per_atom": 0.43, "unenhanced_sommerfeld_coefficient_mJ_per_K2_per_mol_of_atoms": 1.01, "density_g_per_cm3": 6.58, "volume_Å3_per_atom": 18.85, "magnetic_order_without_4f_moments": "none", "dimensions_of_bonding": 3, "is_polar": false, "nearest_neighbours_Å": {"Pd–S": 2.37, "Sm–S": 2.9}, "neighbours": {"Sm": "8 S at 2.90 Å [SmS₈ cube]", "Pd": "4 S at 2.37 Å [PdS₄ square]", "S": "3 Pd at 2.37 Å and 2 Sm at 2.90 Å"}, "shortest_distances_of_other_pairs_Å": {"Pd–Pd": 3.35, "Sm–Pd": 3.75}, "lowest_mixture_of_other_formulas": [{"formula": "PdS", "space_group": "P4_2/m", "share_of_atoms": 0.528, "formation_energy_eV_per_atom": -0.467, "structure_is_from": "the Materials Project"}, {"formula": "Sm2S3", "space_group": "Pnma", "share_of_atoms": 0.312, "formation_energy_eV_per_atom": -2.403, "structure_is_from": "the Materials Project"}, {"formula": "Pd16S7", "space_group": "I-43m", "share_of_atoms": 0.16, "formation_energy_eV_per_atom": -0.315, "structure_is_from": "the Materials Project"}], "energy_above_that_mixture_meV_per_atom": -21}, "structure": {"cell": {"a": 6.706}, "sites": [["Sm", "2a", 0, 0, 0], ["Pd", "6c", 0.25, 0, 0.5], ["S", "8e", 0.25, 0.25, 0.25]], "relaxed_in": "r²SCAN", "before_relaxation": {"source": "a calculated one from the Materials Project", "space_group": "Pm-3n", "cell": {"a": 6.706}, "sites": [["Sm", "2a", 0, 0, 0], ["Pd", "6c", 0.25, 0, 0.5], ["S", "8e", 0.25, 0.25, 0.25]]}}, "measured": ["The measured magnetic order is antiferromagnetic, down to 0.4 K, from the specific heat and susceptibility, on a polycrystal (Abe et al., Physical Review Letters, 1999). The calculation holds the 4f electrons of Sm in the core, and so leaves out their moments.", "The measured Néel temperature is 2.5 K, from the specific heat and susceptibility, on a polycrystal (Abe et al., Physical Review Letters, 1999). The calculation holds the 4f electrons of Sm in the core, and so leaves out their moments.", "A real order can be non-collinear, or repeat over a longer distance than any of the few arrangements that are calculated."], "notes_on_the_results": {"notes": ["The formation energy is relative to rhombohedral Sm, fcc Pd (ferromagnetic in r²SCAN, unlike the real metal; the moments lower it by about 10 meV per atom) and orthorhombic S₈.", "The relaxed crystal is itself among the listed phases, one from the Materials Project, and the Materials Project or the COD lists a sample in its space group.", "No lower state came from starting with parallel spins. The first, coarse run had moments, which died in the relaxation."]}, "run_times": {"relaxation_and_ground_state": ["Our DFT code, r²SCAN single point, 5 runs (16 atoms): from 9 s (108 k-points, spin-polarised, light settings) to 20 s (500 k-points) on 4 vCPUs (AMD EPYC), summing to 67 s.", "Our DFT code, r²SCAN relaxation, 2 runs (16 atoms, 128 k-points, spin-polarised, 4 steps): 14 to 22 s each on 16 vCPUs (AMD EPYC).", "Our DFT code, r²SCAN single point with band energies (16 atoms, 256 k-points, bands at 48 k-points): 13 s on 16 vCPUs (AMD EPYC).", "Together these used 18 vCPU-minutes."]}}